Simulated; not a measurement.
{"formula": "BaMn2As2", "space_group": "I4/mmm", "property": "relaxed structure and ground state", "method": {"name": "r²SCANh", "program": "dft", "in_general": "The crystal is relaxed with density functional theory in a plane-wave PAW code, using r²SCANh, a hybrid of r²SCAN with a tenth of exact exchange, with spin. DFT starts from a learned potential's guess (PET-MAD or PET-OMat) where that lies near the starting structure, and from the starting structure too where the guess goes far. A few collinear magnetic orders are tried wherever a moment survives, and the relaxation keeps the starting symmetry unless such an order lowers it. All this is at 0 K, for perfectly ordered crystals, without zero-point energy, spin–orbit coupling, a Hubbard U or long-range dispersion forces. Here r²SCAN relaxes each crystal first and searches its magnetic orders. r²SCANh then relaxes it again on a coarser k-mesh, and its energy is corrected to the usual mesh by the change that r²SCAN shows between the two. That leaves an error of about 2 meV per atom in an insulator, and up to 20 in a metal. Where both functionals give a crystal no moments and a gap of over 0.15 eV, and r²SCAN shows that the coarser mesh displaces its structure, that is corrected in the same way."}, "values": {"volume_Å3_per_atom": 23.91, "density_g_per_cm3": 5.51, "formation_energy_eV_per_atom": -1.052, "band_gap_eV": 1.18, "least_direct_gap_eV": 1.44, "magnetic_order": "antiferromagnetic", "net_spin_moment_μB_per_formula_unit": 0.0, "largest_atomic_spin_moment_μB": 4.16}, "structure": {"cell": {"a": 4.199, "c": 13.562}, "sites": [["Ba", "2a", 0, 0, 0], ["Mn", "4d", 0, 0.5, 0.25], ["As", "4e", 0, 0, 0.3605]], "relaxed_in": "r²SCANh", "starting_structure": "a calculated one from the Materials Project", "before_relaxation": {"space_group": "I4/mmm", "cell": {"a": 4.264, "c": 13.381}, "sites": [["Ba", "2a", 0, 0, 0], ["Mn", "4d", 0, 0.5, 0.25], ["As", "4e", 0, 0, 0.3619]]}}, "notes_on_the_results": {"notes": ["Relaxed BaMn₂As₂: space group I4/mmm, 5 atoms in the primitive cell, 23.91 Å³ per atom, 5.51 g/cm³", "Neighbours: Ba has 8 As at 3.52 Å [BaAs₈ cube]. Mn has 4 As at 2.58 Å and 4 Mn at 2.97 Å [MnAs₄ tetrahedron]. As has 4 Mn at 2.58 Å and 4 Ba at 3.52 Å. The shortest Ba–Mn distance is 3.99 Å.", "DFT ends in this structure both from the starting structure and from a learned potential's guess. Those two relaxations were in r²SCAN, from whose result r²SCANh went on.", "Formation energy: −1.052 eV per atom, from bcc Ba (space group Im-3m), antiferromagnetic δ-Mn (space group Im-3m, not its usual form) and grey As (space group R-3m).", "Magnetism: antiferromagnetic, with no net moment. Spins are opposed in all of the Mn–Mn pairs at 2.97 Å and in none at 4.20 Å. The spins form alternating (101) layers, 2.0 Å apart. The moments within atomic spheres, whose radii are about 0.4 of each atom's shortest bond and so grow with it, are Mn ±4.16 μB. r²SCAN searched the magnetic orders from seven collinear starts, and its best with opposed spins was then relaxed in r²SCANh, as were parallel spins. In r²SCANh it lies 370 meV per Mn below them, give or take 50 on these k-meshes. So that difference isn't given as the energy between orders. In r²SCAN itself, the best order with opposed spins lies 441 meV per Mn below parallel spins. The parallel state has little or no gap there.", "r²SCAN had relaxed the crystal to 23.37 Å³ per atom.", "Band gap (r²SCANh): 1.18 eV, indirect, from Γ to a point near k = (0, 0, 0.67). The least direct gap is 1.44 eV, at a point near k = (0, 0, 0.67). On this structure r²SCAN's gap is 0.63 eV, and its least direct gap is 0.85 eV. Here k is in the reciprocal axes of the conventional cell."]}, "run_times": {"this_calculation": ["r²SCAN single point, 16 runs (spin-polarised): from 7 s (5 atoms, 256 k-points, light settings) to 26 s (5 atoms, 400 k-points) on 4 vCPUs, summing to 3.4 min.", "r²SCAN single point (10 atoms, 144 k-points, spin-polarised, light settings): 8 s on 16 vCPUs (AMD EPYC).", "r²SCAN relaxation, 4 runs (5 atoms, spin-polarised): from 11 s (147 k-points, 3 steps) to 31 s (400 k-points, 8 steps) on 4 vCPUs (AMD EPYC), summing to 73 s.", "r²SCAN relaxation (10 atoms, 100 k-points, spin-polarised, 6 steps): 12 s on 16 vCPUs (AMD EPYC).", "r²SCANh single point, 2 runs (5 atoms, 75 k-points, spin-polarised): 12 to 55 s each on 16 vCPUs.", "r²SCANh single point, 2 runs (5 atoms, 75 k-points, spin-polarised): 96 s to 1.8 min each on 16 vCPUs (AMD EPYC).", "r²SCANh single point, with its SCF unconverged, 2 runs (5 atoms, 75 k-points, spin-polarised): 42 to 45 s each on 16 vCPUs.", "r²SCANh relaxation (5 atoms, 75 k-points, spin-polarised, 5 steps): 62 s on 16 vCPUs (Intel Xeon).", "r²SCANh relaxation (5 atoms, 75 k-points, spin-polarised, 4 steps): 2.7 min on 16 vCPUs (AMD EPYC).", "r²SCAN single point with band energies, 2 runs (5 atoms, 400 k-points, spin-polarised): 13 s (bands at 10 k-points) and 37 s (bands at 112 k-points) on 4 vCPUs (AMD EPYC).", "r²SCANh single point with band energies, 2 runs (5 atoms, 75 k-points, bands at 2 k-points, spin-polarised): 21 to 40 s each on 16 vCPUs (AMD EPYC).", "Together these used 3.3 vCPU-hours."]}}